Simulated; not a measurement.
{"formula": "SmYbS3", "space_group": "Cmcm", "property": "relaxed structure and formation energy", "method": {"name": "r²SCAN", "program": "our DFT code", "known_error": "On compounds of trivalent lanthanides with 4f in the core in our tests, it missed measured volumes by 1.5% and five formation enthalpies by 0.1 eV per atom on average. Its competing phases and elements may have used any of our builds. Put on one zero, their energies agreed within 0.13 meV per atom in nine of ten, but about one magnetic run in fifty ended in another state."}, "notes": ["A learned potential took the relaxation's first steps, and DFT finished it. No distortion of lower symmetry was looked for, except any that an order of spins or orbitals brings, so the crystal may be unstable against one.", "The values with spin–orbit coupling rest on a further run, with no atom moved and the spins started along c. All the others leave it out.", "The hull is built from a list of measured and predicted phases of these elements, in the same method. Most of those were relaxed by a learned potential and then loosely by DFT, which in a few left the potential's cell as it was.", "A label such as S1 counts that element's sites, in the structure's order.", "The formation energy is relative to rhombohedral Sm, fcc Yb and orthorhombic S₈.", "Sm is calculated as trivalent, with its 4f electrons held in the core, so their moment and levels are left out. Its PAW file is pslibrary's, regenerated with an added f projector that was set by agreement with VASP.", "Its gap is called direct or indirect in the zone of the magnetic cell, which is twice as large as the crystal's primitive cell and folds its bands.", "Beside the open 4f shell of trivalent Ce, Eu or Yb, the gap in r²SCAN usually opens at the 4f levels, and was 4 to 8 times too narrow in our tests on five oxides.", "Its values with spin–orbit coupling are our DFT code's without it, plus the changes that VASP finds in r²SCAN, since our DFT code can't add it with our PAW files that hold 4f electrons in the core.", "r²SCAN can choose the wrong magnetic order, or give one to a crystal that really has none."], "structure": {"cell": {"a": 3.853, "b": 12.553, "c": 9.454}, "sites": [["Sm", "4c", 0, 0.252, 0.25], ["Yb", "4a", 0, 0, 0], ["S", "4c", 0, 0.9099, 0.25], ["S", "8f", 0, 0.3558, 0.5675]], "relaxed_in": "r²SCAN", "before_relaxation": {"source": "a guess, made by putting other elements into another crystal's structure, and relaxing or resizing it with learned potentials", "space_group": "Cmcm", "cell": {"a": 3.825, "b": 12.531, "c": 9.46}, "sites": [["Sm", "4c", 0, 0.2525, 0.25], ["Yb", "4a", 0, 0, 0], ["S", "4c", 0, 0.9113, 0.25], ["S", "8f", 0, 0.3573, 0.5652]]}}, "values": {"formation_energy_eV_per_atom": -2.225, "energy_above_hull_meV_per_atom": 26, "band_gap_eV": 0.05, "gap_is_direct": false, "least_direct_gap_eV": 0.19, "density_g_per_cm3": 6.1, "volume_Å3_per_atom": 22.86, "magnetic_order_without_the_4f_moments_of_Sm": "antiferromagnetic", "kind_of_order_is_decided_in_this_method": true, "net_moment_without_the_4f_moments_of_Sm_μB_per_formula_unit": 0.0, "formation_energy_with_spin_orbit_eV_per_atom": -2.23, "band_gap_with_spin_orbit_eV": 0.0, "dimensions_of_bonding": 3, "is_polar": false, "nearest_neighbours_Å": {"Yb–S": 2.62, "Sm–S": 2.76}, "neighbours": {"Sm": "8 S (2 at 2.76, 4 at 2.92 and 2 at 3.27 Å)", "Yb": "6 S (2 at 2.62 and 4 at 2.72 Å) [YbS₆ octahedron, angles 86 to 94°]", "S1": "2 Yb at 2.62 Å and 2 Sm at 2.76 Å", "S2": "2 Yb at 2.72 Å and 3 Sm (2 at 2.92 and 1 at 3.27 Å)"}, "shortest_distances_of_other_pairs_Å": {"Sm–Sm": 3.85, "Yb–Yb": 3.85, "Sm–Yb": 3.95}, "lowest_mixture_of_other_formulas": [{"formula": "Yb8S11", "space_group": "Cmcm", "share_of_atoms": 0.475, "formation_energy_eV_per_atom": -2.197, "structure_is_by_analogy": true}, {"formula": "Sm2S3", "space_group": "Pnma", "share_of_atoms": 0.344, "formation_energy_eV_per_atom": -2.403, "structure_is_from": "the Materials Project"}, {"formula": "Sm10S19", "space_group": "P4_2/n", "share_of_atoms": 0.181, "formation_energy_eV_per_atom": -2.101, "structure_is_from": "the Materials Project"}], "energy_above_that_mixture_meV_per_atom": 26}, "notes_on_the_results": {"notes": ["Through its 8 S, Sm shares faces with 2 Sm, edges with 4 Sm and 6 Yb, and corners with 4 Yb. Through its 6 S, Yb shares edges with 6 Sm and 2 Yb, and corners with 4 Sm and 2 Yb (Yb–S–Yb 129°).", "Another structure of this formula, one built by analogy in space group Pnma, lies 28 meV per atom above the crystal.", "The relaxed crystal is itself among the listed phases, one built by analogy with a form of NdYbS₃.", "Holding 4f in the core leaves false steps in formation energy from one lanthanide to the next. The energy above the hull mostly cancels these steps. r²SCAN binds trivalent Yb too weakly, by about 0.6 eV for each Yb atom beyond its usual error, and divalent YbCl₂ by 0.4, in our tests against measurement. It also puts Yb's filled 4f levels too high, which narrows the gap of a compound of divalent Yb or closes it. A frozen 4f shell overstates the lanthanides' contraction.", "In VASP's r²SCAN, any gap with spin–orbit coupling is at most 0.01 eV."]}, "run_times": {"relaxation_and_ground_state": ["The learned potential PET-OMat, first guess at the structure, which DFT may not use (10 atoms): 10 s on 4 vCPUs (AMD EPYC).", "Our DFT code, r²SCAN single point, 6 runs (10 atoms): from 5 s (144 k-points, light settings) to 10 s (162 k-points, spin-polarised, light settings) on 4 vCPUs (AMD EPYC), summing to 54 s.", "Our DFT code, r²SCAN single point, 12 runs (spin-polarised): from 6 s (10 atoms, 144 k-points, light settings) to 72 s (20 atoms, 320 k-points) on 16 vCPUs, summing to 4.3 min.", "Our DFT code, r²SCAN relaxation (10 atoms, 160 k-points, spin-polarised, 6 steps): 12 s on 16 vCPUs (AMD EPYC).", "Our DFT code, r²SCAN single point with band energies, 2 runs (20 atoms, 320 k-points, spin-polarised): 91 s (bands at 168 k-points) and 1.7 min (bands at 37 k-points) on 16 vCPUs."]}}